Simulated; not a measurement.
{"formula": "C7H6Cl4N2O2", "space_group": "Cc", "property": "band gap", "method": {"name": "HSE06, without phonons or spin–orbit coupling, but for the values that name the coupling", "program": "dft", "known_error": ""}, "notes": ["HSE06's band edges were sought on its k-mesh, at points where the ground state's bands lie at or near their edges, and where its own levels pointed to a narrower gap. So a place that symmetry doesn't fix is usually taken from those bands, and is only rough.", "Coordinates of k are in the reciprocal axes of the conventional cell."], "structure": {"cell": {"a": 5.551, "b": 17.193, "c": 11.275, "beta": 92.46}, "sites": [["C", "4a", 0, 0.0972, 0], ["C", "4a", -0.0128, 0.3891, 0.9538], ["C", "4a", 0.0767, 0.3786, 0.0713], ["C", "4a", 0.112, 0.3606, 0.8614], ["C", "4a", 0.2913, 0.3411, 0.0919], ["C", "4a", 0.3317, 0.3205, 0.884], ["C", "4a", 0.3639, 0.3242, 0.4699], ["H", "4a", 0.0665, 0.2196, 0.518], ["H", "4a", 0.0443, 0.3667, 0.7705], ["H", "4a", 0.1122, 0.2423, 0.3207], ["H", "4a", 0.3722, 0.3314, 0.1798], ["H", "4a", 0.3187, 0.0802, 0.4372], ["H", "4a", 0.3965, 0.2923, 0.7135], ["O", "4a", 0.2798, 0.2894, 0.5568], ["O", "4a", 0.3604, 0.3041, 0.3648], ["N", "4a", 0.4126, 0.3138, -0.0011], ["N", "4a", 0.461, 0.2899, 0.7995], ["Cl", "4a", 0.3071, 0.1228, 0.0347], ["Cl", "4a", 0.3788, 0.4512, 0.6228], ["Cl", "4a", 0.4138, 0.0887, 0.688], ["Cl", "4a", 0.4866, 0.4668, 0.3764]], "relaxed_in": "r²SCAN+rVV10", "starting_structure": "a measured one from the Crystallography Open Database"}, "values": {"band_gap_eV": 3.79, "gap_type": "direct", "valence_top_at": "near k = (0.52, 0, −0.17)", "conduction_bottom_at": "near k = (0.52, 0, −0.17)", "least_direct_gap_eV": 3.79, "band_gap_with_spin_orbit_eV": 3.79}, "ground_state": {"method": "r²SCAN+rVV10", "program": "dft", "energy_above_hull_meV_per_atom": 207, "band_gap_eV": 2.96, "magnetic_order": "none"}, "notes_on_the_results": {"notes": ["The conduction bands are as low at the zone-boundary point k = (0.5, 0.5, 0), to within 0.01 eV.", "Spin–orbit coupling doesn't change the gap in r²SCAN on this structure, and so is taken not to change HSE06's."]}, "run_times": {"this_property": ["HSE06 single point with band energies (42 atoms, 24 k-points, bands at 5 k-points): 52 s on 32 vCPUs (AMD EPYC).", "r²SCAN single point (42 atoms, 16 k-points): 18 s on 4 vCPUs (Intel Xeon).", "r²SCAN single point (42 atoms, 96 k-points): 17 s on 16 vCPUs (AMD EPYC).", "r²SCAN single point with band energies, 2 runs (42 atoms, 16 k-points): 14 s (bands at 29 k-points) and 24 s (bands at 61 k-points) on 16 vCPUs (AMD EPYC).", "r²SCAN+SOC single point with band energies (42 atoms, 16 k-points, with a search for the band edges over many further k-points): 1.8 min on 16 vCPUs (AMD EPYC).", "Together these used 72 vCPU-minutes.", "Of these, the runs added for a study of the band edges with spin–orbit coupling (methods run: r²SCAN, r²SCAN+SOC) used 44 vCPU-minutes.", "A calculation may also rest on runs that weren't added for it."]}}